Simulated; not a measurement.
{"step": "Ge–H + H on an anion → bare Ge + H₂, in a cell of charge +1", "site": "a dangling bond on Ge, backed by three Ge", "place": "1.5 Å into the Ge from interface 2, Ge(001) under GeO₂", "stack": "GeO₂ on Ge(001)", "series": ["H that takes the H off one passivated site (at H101, a dangling bond on Ge, backed by three Ge) in a stack of GeO₂ on Ge(001), by that H", "the step X–H + H on an anion → bare X + H₂, in a cell of charge +1 (X is the site's own atom), at the dangling bonds in a stack of GeO₂ on Ge(001)"], "model": "The clean cell has 193 atoms and is 11.4 × 11.4 Å in the plane. It repeats 18 Å of Ge and 11 Å of amorphous GeO₂, with no vacuum. In the plane the Ge has r²SCAN's lattice constant (a = 5.677 Å). The film is one small, fully bonded network of about 3.6 g/cm³, which stands in for the glass. The channel's atoms with one, two and three bonds to O number 4, 4 and 0 at interface 1, and 1, 4 and 3 at interface 2. The cell is one of 48 networks that were annealed by switching bonds under a model of springs, with six H atoms on chosen sorts of site. The learned potential PET-MAD relaxed the lowest, and r²SCAN chose among eight for a low energy, a clean gap, a small field in the channel and a usual density. The cell was aged until 47 anneals and pushes with PET-MAD proposed nothing that r²SCAN put 0.01 eV lower. r²SCAN then relaxed its atoms and its period. A real interface has many local structures, and this is only one.", "method": "Plane-wave PAW DFT in our DFT code, with waves that fade out about a cutoff of 510 eV and end at 561, the one k-point (¼, ¼, ¼) and 0.01 eV of Gaussian smearing. A model of springs sketched routes for this step, with its possible partners and the sides from which they meet. PET-MAD and another learned potential followed those, and proposed 3 routes. The meta-GGA r²SCAN took a single point at each one's top, and relaxed the ends of each, with all atoms free in a fixed lattice. It ran a climbing-image nudged elastic band of five inner images on 2 of them, and the one with about the lowest top is given, with a preference for the named bonds and for low ends. The screened hybrid HSE06 then relaxed that route's ends and band again. The values in the double range-separated hybrid HISS are single points on HSE06's structures. A charge's periodic images are removed by this study's own solution of Komsa and Pasquarello's model for layered dielectrics. A band edge is the bulk's in the same functional, lined up by the potential in its layer. Every functional's start, top and end were solved with a search for lower electronic states. This is one step at one site of one model, and another mechanism can be lower. The energies have no vibrations, tunnelling or temperature.", "known_errors": "Against 10 measured activation energies of H₂'s reaction with dangling bonds and of the H's loss, with zero-point terms, HSE06 was 0.35 eV off on average (16% of their size). That missed our marks, but beat predicting no change between like cases. The others' mean misses were: HISS 0.36 eV (17%), r²SCAN 0.39 eV (18%). At the Si and Ge of a channel, its barriers counted from H₂ in the gas were on average 0.33 eV too low (21%), and its energies to free an H atom 0.48 eV too high (18%). Some of the measured barriers count from H₂ dissolved in the oxide, which could move that first error by 0.1 eV (6%) either way. Those are all in Si, SiGe, SiC or SiO₂, and no other material's, passivant's or step's energy was checked. This stack's HSE06 barrier for holes from Ge into amorphous GeO₂, as a mean over its interfaces, is 0.64 eV (16%) under the median of 3 laboratories' measurements, which span 0.9 eV. In 162 cases drawn at random, a wider search from another seed found a top over 0.1 eV lower in r²SCAN for 11, by up to 1.05 eV (65% of its barrier). In 124 cases, VASP's r²SCAN barrier on the same structures differed by 0.01 eV on average (0.9%). A site alone was relaxed once from the clean stack's structure, with no search for lower forms. ", "notes": ["In r²SCAN the top still has the end's bonds unstretched. They change between other images, where a top of their own wasn't climbed, and could be higher.", "In r²SCAN another route's start, with the reactants placed otherwise, lies 0.06 eV under this one's, so the barrier from there is that much higher.", "In HSE06, HISS and r²SCAN the end has two holes in the stack's own bands, or on atoms further from the site. Its energy then may depend on this thin cell, so no barrier or reaction energy uses it.", "In r²SCAN the top is lower with more unpaired spins than the path had, and has that state's energy, without a relaxation of its own."], "conventions": "The reaction energy is the end's less the start's. Each is this route's own local minimum, with the reactants or the products side by side, and their lowest form can lie well under it. Atoms keep their numbers in the clean stack, but for added ones and the site's own H, which follow those, and z runs across the layers. Each near atom is given in one periodic image, so a bond may cross the cell's edge. An IAO charge is an atom's charge in our DFT code's intrinsic atomic orbitals. This thin cell's gap is wider than the bulk's, so it can hold a carrier on atoms that it would leave in a thick layer.", "bonds_in_HSE06": {"broken": ["Ge6–H194", "O168–H195"], "formed": ["H194–H195"]}, "barrier_eV": {"HSE06": 1.48, "HISS": 1.6, "r²SCAN": 1.33}, "eV over the neutral dangling bond alone, H₂ in the gas and a hole at the valence edge of Ge": {"start": {"HSE06": -0.66, "HISS": -0.91, "r²SCAN": -0.41}, "top": {"HSE06": 0.81, "HISS": 0.68, "r²SCAN": 0.92}}, "agreement_of_the_functionals": {"spread_of_the_barrier": "0.27 eV, or 18% of HSE06's barrier"}, "paths": {"HSE06": {"distance_along_it_angstrom": [0.0, 1.69, 3.49, 6.0, 9.55, 11.27, 12.67], "uncorrected_energy_eV": [0.0, 0.16, 1.54, 1.45, 1.24, 1.26, 1.22], "lengths_angstrom": {"Ge6–H194": [1.54, 1.56, 2.74, 4.61, 6.79, 6.91, 6.89], "O168–H195": [0.97, 0.99, 1.99, 2.26, 4.24, 5.47, 4.89], "H194–H195": [2.7, 1.46, 0.75, 0.74, 0.75, 0.75, 0.75]}}, "r²SCAN": {"distance_along_it_angstrom": [0.0, 1.62, 3.21, 5.7, 8.48, 10.63, 11.74], "uncorrected_energy_eV": [0.0, 0.13, 1.44, 1.03, 0.84, 0.77, 0.75], "lengths_angstrom": {"Ge6–H194": [1.53, 1.56, 2.49, 3.56, 5.28, 6.32, 6.89], "O168–H195": [0.97, 0.98, 1.93, 2.18, 2.66, 4.31, 4.89], "H194–H195": [2.71, 1.49, 0.76, 0.74, 0.74, 0.75, 0.74]}}}, "hydrogen's_vibrations_in_r²SCAN": {"moving_atoms_with_all_others_held": ["H194", "H195"], "harmonic_modes_per_cm": {"start": [351, 554, 611, 1147, 2072, 3569], "top": ["250i", 254, 465, 590, 615, 4084], "end": [100, 154, 182, 223, 417, 4379]}, "zero_point_energy_to_add_eV": {"barrier": {"H": -0.142, "D": -0.101}, "reverse_barrier": {"H": 0.034, "D": 0.024}, "reaction_energy": {"H": -0.177, "D": -0.125}}}, "rates": {"about": "Estimates as (kT/h) exp(−barrier/kT), with any zero-point term above, and with no entropy or tunnelling. They are for atoms that already lie as at that end, so the supply of a reactant isn't in them. A barrier under 0.15 eV has none, nor has a path with no top between its ends, or an end that is held or that lies over a dip. The isotope ratio is from the harmonic partition functions of the modes above. An error of 0.1 eV is a factor of 18 at 125 °C, and of 6 at 400 °C.", "forward at 125 °C": {"log10_per_second": {"HSE06": -4.0, "HISS": -5.5, "r²SCAN": -2.1}, "spread_in_decades": 3.4, "rate_over_that_with_D_for_every_moving_H": 2.9}, "forward at 400 °C": {"log10_per_second": {"HSE06": 3.1, "HISS": 2.2, "r²SCAN": 4.3}, "spread_in_decades": 2.1, "rate_over_that_with_D_for_every_moving_H": 1.9}}, "electrons_in_HSE06": {"gap of Ge, eV": 0.67, "start": {"iao_charges": {"H194": -0.06, "H195": 0.43, "Ge6": -0.03, "O168": -0.73}}, "top": {"iao_charges": {"H194": -0.05, "H195": 0.06, "Ge6": 0.21, "O168": -0.85}, "localised orbitals over the valence edge of Ge": [{"eV": -0.1, "spin": "both", "filling": 0.0, "largest_shares": {"Ge6": 0.47}}]}, "end": {"iao_charges": {"H194": 0.01, "H195": -0.01, "Ge6": -0.16, "O168": -0.84}}}, "ends_in_HSE06": {"start": [{"atom": "H194", "bonds_angstrom": {"Ge6": 1.536}}, {"atom": "H195", "bonds_angstrom": {"O168": 0.968}}, {"atom": "Ge6", "bonds_angstrom": {"H194": 1.536, "Ge16": 2.416, "Ge100": 2.419, "Ge9": 2.434}, "bond_angles_degrees": [104.0, 105.8, 107.3, 108.0, 111.5, 119.0]}, {"atom": "O168", "bonds_angstrom": {"H195": 0.968, "Ge116": 1.915, "Ge128": 1.969}, "bond_angles_degrees": [103.0, 107.8, 141.6]}], "end": [{"atom": "H194", "bonds_angstrom": {"H195": 0.746}}, {"atom": "H195", "bonds_angstrom": {"H194": 0.746}}, {"atom": "Ge6", "bonds_angstrom": {"Ge100": 2.478, "Ge16": 2.486, "Ge9": 2.511}, "bond_angles_degrees": [95.8, 95.9, 103.7]}, {"atom": "O168", "bonds_angstrom": {"Ge128": 1.759, "Ge116": 1.762}, "bond_angles_degrees": [139.8]}]}, "near_atoms_in_HSE06_angstrom": {"start": {"H195": [0.22, 0.23, -1.39], "H194": [-1.13, 0.91, 0.84], "O168": [-0.4, 0.94, -1.61], "Ge6": [-2.09, -0.15, 1.41], "Ge128": [0.49, 2.66, -1.24], "O161": [2.18, -1.62, 0.67], "Ge116": [-1.59, 0.11, -2.86], "O149": [-2.35, -1.11, -1.89], "Ge9": [-0.73, -1.76, 2.63], "Ge3": [1.16, 2.98, 1.25], "Ge12": [2.06, 1.11, 2.64], "Ge100": [-3.41, -0.9, -0.47], "O140": [-0.37, -0.61, -3.81], "O163": [1.73, 2.6, -2.47], "O180": [1.31, -2.64, -2.66], "O184": [4.08, 0.34, -0.03], "O178": [-0.92, 3.55, -1.78], "Ge107": [0.7, -1.97, -4.14], "Ge16": [-3.53, 1.1, 2.89], "Ge11": [-0.74, 3.91, 2.53], "O153": [-2.72, 1.16, -3.59], "O176": [-4.64, 0.21, -1.04], "O160": [-4.14, -2.48, -0.18], "O190": [0.31, 2.15, -4.83], "H106": [2.54, -0.66, -4.69], "O105": [2.02, -1.36, -5.09], "O173": [5.02, 2.47, -1.45], "O136": [3.27, 2.02, -4.79], "O159": [5.03, -3.46, -2.43], "O157": [-5.74, -2.61, -4.99]}, "top, those over 0.1 Å from the start": {"H195": [0.0, 0.0, 0.0], "H194": [0.32, -0.2, 0.65], "O168": [-0.73, 1.11, -1.49], "Ge6": [-2.26, -0.45, 1.52], "Ge128": [0.32, 2.54, -1.32], "O161": [2.32, -1.73, 0.72], "Ge116": [-1.56, 0.22, -2.77], "Ge9": [-0.64, -1.84, 2.67], "Ge3": [1.13, 2.92, 1.11], "Ge100": [-3.44, -0.97, -0.58], "O140": [-0.38, -0.52, -3.78], "O163": [1.64, 2.51, -2.48], "O180": [1.45, -2.52, -2.7], "O178": [-0.87, 3.72, -1.82], "Ge107": [0.73, -1.82, -4.13], "O153": [-2.78, 1.09, -3.66], "H106": [2.52, -0.48, -4.74], "O105": [1.99, -1.18, -5.13]}, "end, those over 0.1 Å from the start": {"H195": [3.99, 0.0, -3.11], "H194": [4.16, -0.71, -2.97], "O168": [-0.55, 0.96, -1.55], "Ge6": [-1.72, 0.25, 1.12], "Ge128": [0.32, 2.47, -1.31], "O161": [2.26, -1.69, 0.73], "Ge116": [-1.53, 0.15, -2.76], "Ge9": [-0.84, -1.65, 2.5], "Ge3": [1.09, 2.89, 1.12], "Ge100": [-3.32, -0.84, -0.44], "Ge16": [-3.44, 0.99, 2.76], "O160": [-4.05, -2.44, -0.12], "H106": [2.65, -0.74, -4.58]}}, "other_routes_in_r²SCAN": ["It came to the given one's energies again."], "run_times": ["r²SCAN relaxation in our DFT code (193 atoms): 119 s on 16 vCPUs (AMD EPYC).", "r²SCAN single point with a search for lower states in our DFT code, 5 runs (192 to 194 atoms): 159 to 2,795 s each on 16 vCPUs (AMD EPYC, Intel Xeon, Intel Xeon Platinum 8488C).", "sketches of the reaction's routes from a model of springs: 3 s on 2 vCPUs (Intel Xeon).", "searches for saddles and their ends with a learned potential, and not DFT (194 atoms): 53 s on one shared H100.", "r²SCAN single point in our DFT code, 3 runs (194 atoms): 58 to 117 s each on 16 vCPUs (AMD EPYC, Intel Xeon, Intel Xeon 6975P-C).", "r²SCAN relaxation of a reaction's end in our DFT code, 7 runs (192 to 194 atoms): 106 to 792 s each on 16 vCPUs (AMD EPYC, AMD EPYC 9755, Intel Xeon, Intel Xeon 6975P-C).", "search of the reaction's routes with the learned potential PET-MAD (194 atoms): 667 s on 16 vCPUs (AMD EPYC).", "r²SCAN elastic band in our DFT code, 2 runs (194 atoms): 1,333 to 1,335 s each on 32 vCPUs (Intel Xeon).", "HSE06 relaxation in our DFT code (193 atoms): 317 s on 32 vCPUs (AMD EPYC).", "HSE06 single point with a search for lower states in our DFT code (193 atoms): 48 s on one H200.", "HSE06 relaxation of a reaction's end in our DFT code, 2 runs (192 to 194 atoms): 16 to 30 s each on one H100.", "HSE06 relaxation of a reaction's end in our DFT code (194 atoms): 755 s on 32 vCPUs (Intel Xeon).", "HSE06 elastic band in our DFT code (194 atoms): 370 s on one H100.", "HSE06 single point with a search for lower states in our DFT code, 3 runs (194 atoms): 43 to 47 s each on one H100.", "HSE06 single point with a search for lower states in our DFT code (192 atoms): 880 s on 32 vCPUs (AMD EPYC).", "HISS single point with a search for lower states in our DFT code, 3 runs (194 atoms): 56 to 62 s each on one H100.", "HISS single point with a search for lower states in our DFT code (193 atoms): 60 s on one H200.", "HISS single point with a search for lower states in our DFT code (192 atoms): 2,407 s on 32 vCPUs (Intel Xeon).", "r²SCAN displacements of hydrogen in our DFT code, 3 runs (194 atoms): 493 to 991 s each on 16 vCPUs (AMD EPYC, Intel Xeon)."]}